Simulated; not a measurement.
{"title": "Selective deposition: Si(OH)(OtBu)₃ [tris(tert-butoxy)(hydroxy)silane] on a layer of the inhibitor aniline on bare Ru(0001)", "layer": {"each_molecule_binds_by": "aniline → C₆H₆N* + ½ H₂", "molecules_in_the_full_cell": 3, "molecules_per_nm2": 1.9, "note": "The layer is taken as given here, whether or not it would form and last at a process's temperature."}, "notation": "A star marks what is bound to the surface, and an inhibitor's group is written as its formula in square brackets.", "series": [{"series": "Selective deposition: Si(OH)(OtBu)₃ [tris(tert-butoxy)(hydroxy)silane] on a layer of aniline on each surface", "what_changes": "the surface"}, {"series": "Selective deposition: each precursor on a layer of aniline on bare Ru(0001)", "what_changes": "the precursor"}, {"series": "Selective deposition: Si(OH)(OtBu)₃ [tris(tert-butoxy)(hydroxy)silane] on a layer of each inhibitor on bare Ru(0001)", "what_changes": "the inhibitor"}], "method": {"slab": "The slab was cut from the bulk crystal, with 4 atomic layers. The lowest 2 are held at the bulk's places. Its pattern was then repeated in a wider cell. Learned potentials proposed the layer's packing. For this record DFT relaxed all but the 50 held atoms of the slab's 139 (Ru₁₀₀C₁₈H₁₈N₃), in a periodic cell of 13.49 by 13.49 Å at 120° (1.57 nm²) that is 27.5 Å high. Those atoms and that height are the full layer's.", "dft": "Plane-wave PAW DFT, with a cutoff of 540 eV (around which the plane waves fade out), a 2×2 mesh of k-points shifted from Γ by 0.5 and 0.5 of a step, Gaussian smearing of 0.2 eV and a dipole correction. Each gas is one molecule in a box, at the same cutoff. Structures were converged on r²SCAN+rVV10's own forces, to 0.05 eV/Å, or at worst 0.1, unless a doubt says otherwise, by our optimiser, in which a learned potential only chooses the next point. Each energy is then a single point with a search for lower electronic states, magnetic ones included. The values in optB88-vdW and rev-vdW-DF2 are such single points on r²SCAN+rVV10's structures, and not those methods' own minima or saddles.", "search": "The structures were proposed by the potential PET-MAD (PET-MAD-S 1.6, learned from r²SCAN without spin), with D3(BJ) added. For binding, the whole precursor was dropped on the layer from up to 32 starts, and the lowest were briefly annealed with the layer. A reaction's own start counts as bound too, unless the potential's way in to it has a hump that would hinder it. A lower start behind such a hump is noted, or listed as a reaction if it binds by over 1.8 eV. Each search's energies count from the lowest, in DFT, of a few forms of the layer alone, among them any lower one that it had itself made. These reactions were searched, unless a note says otherwise: the sort that is fastest on the clean face and up to two others, at the roomiest places that the layer leaves, and the likeliest of a few sorts of attack on the inhibitor. For each, the precursor was lowered into the layer from up to 32 starts, held with its bonds half made, and annealed. The lowest structures were climbed to saddles, or scanned along those bonds. Where the top was low, the precursor was also drawn back out by stages, to look for a higher point on its way in. DFT then converged the best path's top and its products, but didn't follow the path between them. A saddle has a negative curvature in DFT along the reacting bonds, and may have soft unstable motions besides. Where none was reached, the top is a structure that springs held, without the springs' energy, which can lie above or below the true saddle. Where the way in has a top too, the values are for the one whose free energy at 500 K is estimated to be higher, and each rate takes whichever is higher by its own method and temperature. A second learned potential also annealed some of the best structures, and its structure is used where DFT found that clearly lower. A lower pose or path, or another reaction altogether, may exist.", "states": "All of these are r²SCAN+rVV10's, unless a key names another method. An atom's number is its place in the cell, and a bonded neighbour is any atom within about 1.3 times the sum of the covalent radii, which at a saddle can be a mere contact. Energies count from the surface before the step, with any arriving gas far away. The dipole is the whole cell's, and is positive where its positive end is on top. The room above a site is the mean distance to the inhibitors' nearest heavy atom from points 1.5, 3 and 4.5 Å above it, each counted up to 6 Å. Positions are those of the precursor and the atoms that hold it, with the vacuum along +z.", "rates": "Rates are by transition-state theory, from each named method's energies on r²SCAN+rVV10's structures, with a value for each temperature. The spread is the range of the methods' logarithms. rev-vdW-DF2 and optB88-vdW are close kin, so their agreement shows little. Gases are ideal, with their translation, rigid rotation, symmetry number and spin. Estimated vibrations come from a rule of ours, which turns a gas's rigid motions into soft vibrations and is fitted to calculated ones, so their prefactors are only typical ones. On 919 calculated states, most of them outside that fit, it misses the free energy's thermal part by 12% on average (about 13-fold in a rate at 280 °C), and by far more with bulky ligands, so it's shifted to match a like calculated state where there is one. For a bulky precursor that is bonded or reacting on an insulator's layer, that shift instead comes from fits of ours to how tightly its structure is held, made on about 4,000 calculated states. With each face left out in turn, they miss those states' thermal part by 5% on average (about threefold in a rate at 250 °C). They're less sure in the most crowded states, and at a top that is no saddle. On a conductor's layer the same fits are used, and are less sure, since they were made on insulators. They're corrected there by half of their mean miss on the clean face, for that precursor or else for others. Every site is taken to cover 0.2 nm², to match the calculated one, to ignore its neighbours and to trap each molecule that strikes it while it's empty. Desorption follows from that by detailed balance. “At once” marks a constant over kT/h, about 10¹³ s⁻¹, where this theory fails and no spread is given. A reaction's rate is how fast an unreacted site is converted for good, if that were its only reaction. A product can fall back until its by-product leaves, or until a further step uses it up, which is assumed to take a second. Only the time that a site spends unreacted is counted, so a rate can exceed that step's. A reaction with no barrier, whose product lies below the bound molecule, is taken straight from the gas, with no wait as that molecule, so its rate is an upper limit. An H atom that splits off an arriving molecule on a metal is assumed not to return. The rate includes the wait for a molecule, so it can't exceed the collisions, and methods that all reach that limit may still differ on the barrier. Tunnelling, other conformers and a weakly bound molecule's free gliding are left out, so the spread isn't the whole error. These are single steps on an ideal face, and not rates of growth."}, "known_errors": ["This method's transition states missed our check against measurements: r²SCAN+rVV10 put 18 of 19, mostly of small molecules on silicon and metals, lower against the gas than experiments do, and was off by 0.38 eV on average (76% of their mean size, or 3.7 decades in a rate at 250 °C), and rev-vdW-DF2 by 0.30 eV (59%). A second check judged r²SCAN+rVV10's mean errors by pass marks that we fixed beforehand. Its measurements are mostly of small molecules, and its desorptions mostly of weakly bound ones, near 200 K. The 55 free-energy barriers to desorption from metals were 22% off, mostly too high, which passes, but is no better than guessing one value for all (rev-vdW-DF2 was 30% off, mostly too low, and misses). Without Au and Ag r²SCAN+rVV10's error is 32%, which would miss. The 31 on bare oxides and graphite were 18% off, which passes (rev-vdW-DF2 was 29% off, and misses). The 20 prefactors of desorption were 1.5 decades off, mostly too high, which only just passes, but is no better than guessing one value for all. The 16 free-energy barriers to a first reaction on metals were 26% off, mostly too low, which misses (rev-vdW-DF2 was 26% off, mostly too low, and misses). The 14 free-energy barriers to a layer's decomposition on metals were 51% off, mostly too high, which misses, and is no better than guessing one value for all (rev-vdW-DF2 was 50% off, and misses). The worst was four times too high, in a perfect layer that left its fragments no free site, and 3 more layers gave no value. The 10 chances that a precursor reacts at a collision were 4.2 decades off, too high in 8, which misses, and is no better than guessing one value for all (rev-vdW-DF2 was 4.0 decades off, too high in 8, and misses). About half of those references are our estimates from the dose that saturates a face, whereas the calculation is for its best site. The 12 chances that H₂ or CH₄ reacts at a collision with a metal were 1.6 decades off, too high in 12, which passes (rev-vdW-DF2 was 1.0 decades off, too high in 10, and passes). The 43 full layers' densities were 27% off, which misses. On metals the outcome was right for 42 of 43 molecules that react on heating, and 18 of 27 that leave whole, which misses. Another 5 of its slowest cases hadn't ended. No rate was checked for a precursor of Mo, Ru or Hf, on a native oxide, or for any precursor on a layer.", "The layer is one packing in a small periodic cell, on an ideal slab, and a missing molecule repeats in every cell. A real layer has a range of gaps, and boundaries and dirt, and can spread aside to make room. A co-reactant can also change it, as by hydrolysing a silane's remaining ligands. So these numbers don't say whether a real film grows. No barrier in a layer has been checked against a measurement.", "Forty cases on layers were searched again, from another seed and with twice the effort. In r²SCAN+rVV10, 76 bound states moved by 0.06 eV on average (5% of the binding), and three were lower by 0.2 to 0.9 eV. 126 reactions' tops moved by 0.15 eV (13% of their mean distance from the gas's level): 12 were lower by 0.2 to 1.3 eV, and 14 higher by 0.2 to 1.0. So the fastest rate at 250 °C moved over a hundredfold on 17 of 75 faces. Both searches share their potentials and their rules for sites, and can miss the same path.", "Outside the rates, energies are electronic ones, extrapolated to no smearing, with no zero-point, thermal or entropy terms and no spin–orbit coupling. They hold for this slab and coverage, and the slab's size wasn't varied for this case.", "These are calculated steps on ideal slabs, and no forecast of whether or where a film grows, even where the methods agree. A rule that we built on such steps called 22 of 50 published cases of selective deposition rightly (44%), where always saying “no selectivity” gets 25."], "on_the_full_layer": {"the_layer_alone": {"room_above_the_roomiest_site_Å": 3.2, "work_function_eV": 3.72, "dipole_e_Å": 1.22}, "binding": {"value": {"quantity": "adsorption energy of the whole precursor, which is negative where it binds", "eV": {"r²SCAN+rVV10": -1.57, "optB88-vdW": -1.72, "rev-vdW-DF2": -1.37}, "agreement": "The slab's 3 methods with dispersion agree on the sign, and span 0.35 eV, or 22% of r²SCAN+rVV10's value."}, "held_by": "hydrogen bonding of its H to an inhibitor's N and hydrogen bonding of its O to an inhibitor's H", "shortest_distances_Å": {"its O to an inhibitor's H": 2.25, "its H to an inhibitor's N": 1.74}, "height_of_its_Si_above_the_undisturbed_layer's_highest_heavy_atom_Å": 2.5, "bader_charge_of_the_bound_molecule_e": -0.08}, "reactions": [{"sort": "scission of its O–H bond", "equation": "Si(OH)(OtBu)₃ → C₁₂H₂₇O₄Si* + H*, by O–H scission", "outcome": "DFT converged a saddle, which in the learned potential leads from the whole precursor to the products. On the way in between the inhibitors, the potential found no hump that lay above both its own top of the reaction and a level 1.1 eV under the gas.", "values": [{"quantity": "energy of the saddle, from the layer and the gas apart", "eV": {"r²SCAN+rVV10": -0.71, "optB88-vdW": -0.78, "rev-vdW-DF2": -0.45}, "agreement": "The slab's 3 methods with dispersion agree on the sign, and span 0.33 eV, or 46% of r²SCAN+rVV10's value."}, {"quantity": "barrier, from the bound precursor to the saddle", "eV": {"r²SCAN+rVV10": 0.86, "optB88-vdW": 0.94, "rev-vdW-DF2": 0.92}, "agreement": "The slab's 3 methods with dispersion span 0.08 eV, or 9% of r²SCAN+rVV10's value."}, {"quantity": "that top less the same reaction's on the clean face, each from its own reactants apart, in its own cell and at its own best site, which needn't be the same one", "eV": {"r²SCAN+rVV10": 0.61, "optB88-vdW": 0.31, "rev-vdW-DF2": 0.42}, "agreement": "The slab's 3 methods with dispersion agree on the sign, and span 0.30 eV, or 49% of r²SCAN+rVV10's value."}, {"quantity": "reaction energy with all the products on the surface, from the layer and the gas apart", "eV": {"r²SCAN+rVV10": -1.67, "optB88-vdW": -1.58, "rev-vdW-DF2": -1.23}, "agreement": "The slab's 3 methods with dispersion agree on the sign, and span 0.44 eV, or 26% of r²SCAN+rVV10's value."}], "states": [{"state": "the reaction's top", "energy_eV": -0.71, "lengths_Å": {"O141–H142": 1.4, "H142–Ru77": 2.14, "O141–Ru97": 2.39}, "height_of_its_Si_above_the_undisturbed_layer's_highest_heavy_atom_Å": 1.6, "bonded_neighbours_Å": {"Ru77": "9 Ru at 2.56 to 2.75", "Ru97": "H142 1.99, O141 2.39, 9 Ru at 2.60 to 2.72", "O141": "Si140 1.61, Ru97 2.39", "H142": "Ru97 1.99"}, "bader_charges_e": {"Ru77": 0.01, "Ru97": 0.15, "O141": -1.44, "H142": 0.11}, "work_function_eV": 3.58, "dipole_e_Å": 1.34}, {"state": "the products on the surface", "energy_eV": -1.67, "lengths_Å": {"O141–H142": 3.72, "H142–Ru77": 4.26, "O141–Ru97": 2.2}, "height_of_its_Si_above_the_undisturbed_layer's_highest_heavy_atom_Å": 1.2, "bonded_neighbours_Å": {"Ru77": "O141 2.26, 9 Ru at 2.57 to 2.72", "Ru97": "O141 2.20, 9 Ru at 2.58 to 2.73", "O141": "Si140 1.63, Ru97 2.20, Ru77 2.26", "H142": "Ru94 1.89, Ru93 1.91, Ru98 1.92"}, "bader_charges_e": {"Ru77": 0.15, "Ru97": 0.18, "O141": -1.45, "H142": -0.3}, "work_function_eV": 3.27, "dipole_e_Å": 1.6}], "positions_Å": {"the reaction's top": "Ru77 9.42 0.78 12.31; Ru97 10.80 -1.53 12.37; Si140 10.27 -0.54 16.12; O141 10.31 -1.31 14.70; H142 9.45 -0.87 13.68; C143 7.37 0.76 17.65; C144 8.59 1.49 17.08; C145 9.61 1.74 18.19; C146 8.17 2.82 16.46; O147 9.16 0.68 16.01; H148 6.96 1.33 18.48; H149 6.60 0.65 16.89; H150 7.67 -0.22 18.01; H151 9.18 2.42 18.92; H152 10.52 2.18 17.78; H153 9.87 0.81 18.69; H154 9.04 3.44 16.25; H155 7.53 3.36 17.15; H156 7.61 2.63 15.54; C157 12.53 -0.42 18.72; C158 12.84 -0.22 17.24; C159 13.38 -1.50 16.62; C160 13.85 0.90 17.09; O161 11.67 0.20 16.53; H162 12.19 0.51 19.17; H163 13.43 -0.75 19.25; H164 11.75 -1.17 18.85; H165 13.51 -1.37 15.54; H166 14.35 -1.77 17.05; H167 12.69 -2.33 16.79; H168 14.76 0.69 17.65; H169 14.12 1.02 16.04; H170 13.43 1.85 17.44; C171 8.68 -2.72 19.03; C172 9.27 -2.78 17.62; C173 8.16 -3.01 16.60; C174 10.33 -3.86 17.56; O175 9.90 -1.51 17.39; H176 7.89 -1.98 19.10; H177 9.46 -2.47 19.75; H178 8.27 -3.69 19.30; H179 7.40 -2.23 16.70; H180 7.68 -3.98 16.77; H181 8.55 -2.98 15.58; H182 10.85 -3.83 16.60; H183 11.07 -3.71 18.35; H184 9.89 -4.85 17.68"}}, {"sort": "scission of its Si–OtBu bond", "equation": "Si(OH)(OtBu)₃ → Si(OH)(OtBu)₂* + OtBu*"}, {"sort": "an attack at the N that anchors the inhibitor, with a ligand going to the face's Ru", "equation": "[C₆H₆N]* + Si(OH)(OtBu)₃ → OH* + [C₆H₆N]Si(OtBu)₃*", "outcome": "DFT converged a saddle. On the way in between the inhibitors, the potential found no hump that lay above both its own top of the reaction and a level 1.1 eV under the gas.", "doubts": ["Some of these results are doubtful; see the notes after them."], "values": [{"quantity": "energy of the saddle, from the layer and the gas apart", "eV": {"r²SCAN+rVV10": -0.16, "optB88-vdW": -0.19, "rev-vdW-DF2": 0.12}, "agreement": "The slab's 3 methods with dispersion disagree on the sign, and span 0.31 eV, or 194% of r²SCAN+rVV10's value."}, {"quantity": "barrier, from the bound precursor to the saddle", "eV": {"r²SCAN+rVV10": 1.42, "optB88-vdW": 1.53, "rev-vdW-DF2": 1.49}, "agreement": "The slab's 3 methods with dispersion span 0.11 eV, or 8% of r²SCAN+rVV10's value."}, {"quantity": "reaction energy with all the products on the surface, from the layer and the gas apart", "eV": {"r²SCAN+rVV10": -0.75, "optB88-vdW": -0.81, "rev-vdW-DF2": -0.53}, "agreement": "The slab's 3 methods with dispersion agree on the sign, and span 0.28 eV, or 37% of r²SCAN+rVV10's value."}], "states": [{"state": "the reaction's top", "energy_eV": -0.16, "lengths_Å": {"Si140–N101": 1.82, "Si140–O141": 2.31, "O141–Ru77": 2.11}, "height_of_its_Si_above_the_undisturbed_layer's_highest_heavy_atom_Å": 1.6, "bonded_neighbours_Å": {"Ru77": "O141 2.11, 9 Ru at 2.62 to 2.75", "N101": "H108 1.03, C102 1.41, Si140 1.82, Ru78 2.27", "Si140": "O161 1.62, O175 1.65, O147 1.66, N101 1.82", "O141": "H142 0.96, Ru77 2.11"}, "bader_charges_e": {"Ru77": 0.22, "N101": -1.44, "Si140": 3.29, "O141": -1.18}, "work_function_eV": 3.35, "dipole_e_Å": 1.54}, {"state": "the products on the surface", "energy_eV": -0.75, "lengths_Å": {"Si140–N101": 1.72, "Si140–O141": 3.87, "O141–Ru77": 2.15}, "height_of_its_Si_above_the_undisturbed_layer's_highest_heavy_atom_Å": 2.3, "bonded_neighbours_Å": {"Ru77": "O141 2.15, 9 Ru at 2.58 to 2.78", "N101": "H108 1.02, C102 1.43, Si140 1.72", "Si140": "O147 1.62, O161 1.63, O175 1.65, N101 1.72", "O141": "H142 0.98, Ru98 2.12, Ru77 2.15, Ru97 2.23"}, "bader_charges_e": {"Ru77": 0.14, "N101": -1.56, "Si140": 3.3, "O141": -1.18}, "work_function_eV": 3.18, "dipole_e_Å": 1.69}], "notes_on_the_results": {"doubts": ["Its saddle wasn't followed down to the reactants and the products."]}}], "not_searched": ["The clean face's reaction Si(OH)(OtBu)₃ → Si(OtBu)₃* + OH* wasn't searched here."], "rates": {"celsius": [150, 250, 350], "gas_pressure_Pa": 10, "log10_collisions_with_a_site_per_second": [4.2, 4.2, 4.1], "the_whole_molecule": {"vibrations": "estimated", "entropy_of_adsorption_J_per_mol_K_at_250_C_and_1_bar": -225, "desorption": {"log10_prefactor_per_second_at_250_C": 19.7, "arrhenius_activation_energy_eV_at_250_C": {"r²SCAN+rVV10": 1.46, "rev-vdW-DF2": 1.25, "optB88-vdW": 1.61}, "log10_rate_constant_per_second": {"r²SCAN+rVV10": [2.3, 5.6, 7.9], "rev-vdW-DF2": [4.7, 7.6, 9.5], "optB88-vdW": [0.5, 4.2, 6.7], "spread": [4.2, 3.4, 2.8]}}, "log10_share_of_sites_taken_if_it_did_not_react": {"r²SCAN+rVV10": [0.0, -1.5, -3.7], "rev-vdW-DF2": [-0.6, -3.4, -5.4], "optB88-vdW": [0.0, -0.3, -2.5], "spread": [0.6, 3.1, 2.9]}}, "reactions": [{"equation": "Si(OH)(OtBu)₃ → C₁₂H₂₇O₄Si* + H*, by O–H scission", "note": "By r²SCAN+rVV10 at 150 °C its H could return within a second, so its rate holds only if that H is carried off.", "vibrations": "estimated", "over_its_transition_state_from_the_bound_molecule": {"log10_prefactor_per_second_at_250_C": 11.7, "arrhenius_activation_energy_eV_at_250_C": {"r²SCAN+rVV10": 0.68, "rev-vdW-DF2": 0.74, "optB88-vdW": 0.76}, "log10_rate_constant_per_second": {"r²SCAN+rVV10": [3.6, 5.2, 6.2], "rev-vdW-DF2": [2.9, 4.6, 5.7], "optB88-vdW": [2.7, 4.5, 5.6], "spread": [0.9, 0.7, 0.6]}}, "log10_reverse_rate_constant_per_second": {"r²SCAN+rVV10": [2.2, 4.3, 5.7], "rev-vdW-DF2": [4.3, 6.0, 7.2], "optB88-vdW": [4.1, 5.9, 7.1], "spread": [2.1, 1.7, 1.5]}, "log10_chance_that_a_colliding_molecule_reacts_before_it_leaves": {"r²SCAN+rVV10": [0.0, -0.6, -1.6], "rev-vdW-DF2": [-1.8, -3.0, -3.8], "optB88-vdW": [0.0, -0.2, -1.1], "spread": [1.8, 2.8, 2.7]}, "log10_rate_per_site_per_second_if_it_were_the_only_reaction": {"r²SCAN+rVV10": [3.5, 3.6, 2.5], "rev-vdW-DF2": [2.3, 1.2, 0.4], "optB88-vdW": [2.7, 3.8, 3.1], "spread": [1.2, 2.6, 2.7]}}, {"equation": "Si(OH)(OtBu)₃ → Si(OH)(OtBu)₂* + OtBu*"}, {"equation": "[C₆H₆N]* + Si(OH)(OtBu)₃ → OH* + [C₆H₆N]Si(OtBu)₃*, where the inhibitor's group is in square brackets", "note": "By r²SCAN+rVV10 at 150 °C its product mostly falls back, so its rate rests on the assumed further step, and would be higher if that is quicker.", "vibrations": "estimated", "over_its_transition_state_from_the_bound_molecule": {"log10_prefactor_per_second_at_250_C": 11.2, "log10_rate_constant_per_second": {"r²SCAN+rVV10": [-4.8, -1.7, 0.4], "rev-vdW-DF2": [-5.6, -2.4, -0.2], "optB88-vdW": [-6.2, -2.8, -0.6], "spread": [1.4, 1.1, 1.0]}}, "log10_rate_per_site_per_second_if_it_were_the_only_reaction": {"r²SCAN+rVV10": [-8.8, -8.5, -9.6], "rev-vdW-DF2": [-9.6, -10.6, -11.4], "optB88-vdW": [-9.8, -8.2, -9.1], "spread": [1.0, 2.4, 2.3]}}]}}, "on_the_layer_with_one_molecule_missing": {"the_layer_alone": {"room_above_the_roomiest_site_Å": 4.9, "work_function_eV": 4.07, "dipole_e_Å": 0.94}, "binding": {"value": {"quantity": "adsorption energy of the whole precursor, which is negative where it binds", "eV": {"r²SCAN+rVV10": -1.89, "optB88-vdW": -1.83, "rev-vdW-DF2": -1.51}, "agreement": "The slab's 3 methods with dispersion agree on the sign, and span 0.38 eV, or 20% of r²SCAN+rVV10's value."}, "held_by": "bonding of its O to the face's Ru and hydrogen bonding of its H to an inhibitor's N", "shortest_distances_Å": {"its H to an inhibitor's N": 1.56, "its O to the face's Ru": 2.31}, "height_of_its_Si_above_the_undisturbed_layer's_highest_heavy_atom_Å": 1.4, "bader_charge_of_the_bound_molecule_e": -0.11}, "reactions": [{"sort": "scission of its O–H bond at an inhibitor's N", "equation": "Si(OH)(OtBu)₃ → C₁₂H₂₇O₄Si* + H*, by O–H scission, with the H going to an inhibitor's N", "outcome": "DFT converged a saddle. On the way in between the inhibitors, the potential found no hump that lay above both its own top of the reaction and a level 1.1 eV under the gas.", "doubts": ["Some of these results are doubtful; see the notes after them."], "values": [{"quantity": "energy of the saddle, from the layer and the gas apart", "eV": {"r²SCAN+rVV10": -1.83, "optB88-vdW": -1.79, "rev-vdW-DF2": -1.47}, "agreement": "The slab's 3 methods with dispersion agree on the sign, and span 0.36 eV, or 20% of r²SCAN+rVV10's value."}, {"quantity": "barrier, from the bound precursor to the saddle", "eV": {"r²SCAN+rVV10": 0.06, "optB88-vdW": 0.04, "rev-vdW-DF2": 0.03}, "agreement": "The slab's 3 methods with dispersion span 0.03 eV, about a value near zero."}, {"quantity": "reaction energy with all the products on the surface, from the layer and the gas apart", "eV": {"r²SCAN+rVV10": -2.23, "optB88-vdW": -2.11, "rev-vdW-DF2": -1.79}, "agreement": "The slab's 3 methods with dispersion agree on the sign, and span 0.44 eV, or 20% of r²SCAN+rVV10's value."}], "states": [{"state": "the reaction's top", "energy_eV": -1.83, "lengths_Å": {"O128–H129": 1.22, "H129–Ru82": 2.75, "O128–Ru81": 3.72}, "height_of_its_Si_above_the_undisturbed_layer's_highest_heavy_atom_Å": 1.4, "bonded_neighbours_Å": {"Ru81": "9 Ru at 2.56 to 2.71", "Ru82": "O128 2.25, 9 Ru at 2.61 to 2.75", "O128": "H129 1.22, Si127 1.63, Ru82 2.25", "H129": "O128 1.22, N101 1.27"}, "bader_charges_e": {"Ru81": -0.04, "Ru82": 0.17, "O128": -1.47, "H129": 0.59}, "work_function_eV": 3.46, "dipole_e_Å": 1.47}, {"state": "the products on the surface", "energy_eV": -2.23, "lengths_Å": {"O128–H129": 3.35, "H129–Ru82": 3.52, "O128–Ru81": 2.32}, "height_of_its_Si_above_the_undisturbed_layer's_highest_heavy_atom_Å": 1.1, "bonded_neighbours_Å": {"Ru81": "O128 2.32, 9 Ru at 2.60 to 2.75", "Ru82": "O128 2.16, 9 Ru at 2.57 to 2.76", "O128": "Si127 1.61, Ru82 2.16, Ru81 2.32", "H129": "N101 1.02"}, "bader_charges_e": {"Ru81": 0.1, "Ru82": 0.18, "O128": -1.45, "H129": 0.46}, "work_function_eV": 3.19, "dipole_e_Å": 1.7}], "positions_Å": {"the reaction's top": "Ru81 10.82 3.12 12.30; Ru82 8.13 3.08 12.39; N101 6.68 0.66 14.47; Si127 8.97 2.79 15.86; O128 7.91 2.79 14.61; H129 7.17 1.82 14.64; C130 7.34 2.50 19.44; C131 7.06 2.88 17.99; C132 6.87 4.38 17.86; C133 5.83 2.14 17.47; O134 8.20 2.43 17.25; H135 6.50 2.78 20.08; H136 7.49 1.42 19.53; H137 8.24 3.00 19.80; H138 6.00 4.70 18.45; H139 6.69 4.66 16.82; H140 7.74 4.92 18.22; H141 5.65 2.42 16.44; H142 4.95 2.40 18.06; H143 5.98 1.06 17.51; C144 10.67 4.63 18.03; C145 10.79 4.82 16.52; C146 12.06 4.16 15.99; C147 10.80 6.30 16.19; O148 9.63 4.28 15.85; H149 10.56 3.57 18.29; H150 9.82 5.17 18.43; H151 11.57 5.00 18.52; H152 12.09 3.10 16.23; H153 12.10 4.26 14.90; H154 12.94 4.65 16.41; H155 11.66 6.80 16.63; H156 10.86 6.42 15.10; H157 9.89 6.78 16.55; C158 9.44 -0.59 16.35; C159 10.52 0.48 16.45; C160 11.81 0.00 15.80; C161 10.80 0.84 17.91; O162 10.11 1.64 15.70; H163 9.28 -0.85 15.30; H164 8.51 -0.23 16.79; H165 9.74 -1.49 16.88; H166 11.62 -0.29 14.76; H167 12.21 -0.87 16.33; H168 12.56 0.79 15.80; H169 11.12 -0.05 18.45; H170 11.59 1.58 17.98; H171 9.90 1.23 18.39"}, "notes_on_the_results": {"doubts": ["Its saddle wasn't followed down to the reactants and the products."]}}, {"sort": "the reaction of a pose as DFT relaxed it", "equation": "Si(OH)(OtBu)₃ → its products* (N–H formed and O–H parted)", "outcome": "A pose that the learned potential had reached from the gas, with springs keeping the precursor whole, reacted as DFT relaxed it. No barrier before that pose was searched for.", "values": [{"quantity": "reaction energy with all the products on the surface, from the layer and the gas apart", "eV": {"r²SCAN+rVV10": -2.02, "optB88-vdW": -1.96, "rev-vdW-DF2": -1.62}, "agreement": "The slab's 3 methods with dispersion agree on the sign, and span 0.40 eV, or 20% of r²SCAN+rVV10's value."}], "states": [{"state": "the products on the surface", "energy_eV": -2.02, "height_of_its_Si_above_the_undisturbed_layer's_highest_heavy_atom_Å": 1.2, "bonded_neighbours_Å": {"Si127": "O128 1.60, O148 1.64, O134 1.64, O162 1.64"}, "bader_charges_e": {"Si127": 3.32}, "work_function_eV": 3.37, "dipole_e_Å": 1.54}]}], "not_searched": ["No further reaction was searched, since in the learned potential the precursor reacts freely with the face itself."], "rates": {"celsius": [150, 250, 350], "gas_pressure_Pa": 10, "log10_collisions_with_a_site_per_second": [4.2, 4.2, 4.1], "the_whole_molecule": {"vibrations": "estimated", "entropy_of_adsorption_J_per_mol_K_at_250_C_and_1_bar": -227, "desorption": {"log10_prefactor_per_second_at_250_C": 19.8, "arrhenius_activation_energy_eV_at_250_C": {"r²SCAN+rVV10": 1.85, "rev-vdW-DF2": 1.47, "optB88-vdW": 1.8}, "log10_rate_constant_per_second": {"r²SCAN+rVV10": [-2.3, 2.0, 4.8], "rev-vdW-DF2": [2.3, 5.6, 7.9], "optB88-vdW": [-1.6, 2.5, 5.3], "spread": [4.6, 3.6, 3.1]}}, "log10_share_of_sites_taken_if_it_did_not_react": {"r²SCAN+rVV10": [0.0, 0.0, -0.8], "rev-vdW-DF2": [0.0, -1.5, -3.8], "optB88-vdW": [0.0, 0.0, -1.2], "spread": [0.0, 1.5, 3.0]}}, "reactions": [{"equation": "Si(OH)(OtBu)₃ → C₁₂H₂₇O₄Si* + H*, by O–H scission, with the H going to an inhibitor's N", "note": "By r²SCAN+rVV10 at 150 °C its product mostly falls back, so its rate rests on the assumed further step, and would be higher if that is quicker.", "vibrations": "estimated", "over_its_transition_state_from_the_bound_molecule": {"log10_prefactor_per_second_at_250_C": 12.4, "log10_rate_constant_per_second": {"r²SCAN+rVV10": [12.9, 12.8, 12.7], "rev-vdW-DF2": ["at once", "at once", 13.0], "optB88-vdW": ["at once", 13.0, 12.9], "spread": [null, null, 0.3]}}, "log10_reverse_rate_constant_per_second": {"r²SCAN+rVV10": [9.7, 10.4, 10.8], "rev-vdW-DF2": [10.7, 11.2, 11.5], "optB88-vdW": [10.7, 11.2, 11.5], "spread": [1.0, 0.8, 0.7]}, "log10_rate_of_first_reaching_its_product_per_site_per_second": {"r²SCAN+rVV10": [4.2, 4.2, 4.1], "rev-vdW-DF2": [4.2, 4.2, 4.1], "optB88-vdW": [4.2, 4.2, 4.1], "spread": [0.0, 0.0, 0.0]}, "log10_rate_per_site_per_second_if_it_were_the_only_reaction": {"r²SCAN+rVV10": [3.1, 2.4, 1.1], "rev-vdW-DF2": [2.4, 0.4, -2.3], "optB88-vdW": [2.4, 1.8, 0.2], "spread": [0.7, 2.0, 3.4]}}, {"equation": "Si(OH)(OtBu)₃ → its products* (N–H formed and O–H parted)", "note": "No barrier was found on the path to its product. By r²SCAN+rVV10 at 250 °C its product mostly falls back, so its rate rests on the assumed further step, and would be higher if that is quicker.", "vibrations": "estimated", "log10_rate_of_first_reaching_its_product_per_site_per_second": {"r²SCAN+rVV10": [4.2, 4.2, 4.1], "rev-vdW-DF2": [4.2, 4.2, 4.1], "optB88-vdW": [4.2, 4.2, 4.1], "spread": [0.0, 0.0, 0.0]}, "log10_rate_per_site_per_second_if_it_were_the_only_reaction": {"r²SCAN+rVV10": [4.2, 2.2, -0.9], "rev-vdW-DF2": [2.0, -1.6, -4.1], "optB88-vdW": [4.2, 1.6, -1.4], "spread": [2.2, 3.8, 3.2]}}]}}, "run_times": ["annealing of the layer with the learned potential PET-MAD and D3(BJ), 2 runs (126 to 139 atoms): 431 to 497 s each on 16 vCPUs (AMD EPYC).", "search for the precursor's poses on the layer with the learned potential PET-MAD and D3(BJ), 2 runs (171 to 184 atoms): 816 to 819 s each on 16 vCPUs (Intel Xeon).", "search for the precursor's reaction in the layer with the learned potential PET-MAD and D3(BJ), 4 runs (171 to 184 atoms): 1,885 to 5,025 s each on 16 vCPUs (AMD EPYC, Intel Xeon).", "r²SCAN+rVV10 relaxation of a molecule in the DFT code, with the learned potential PET-MAD choosing the steps (45 atoms): 44 s on 16 vCPUs (AMD EPYC).", "r²SCAN+rVV10 single point of a molecule in the DFT code, with a search for lower electronic states (45 atoms): 35 s on 16 vCPUs (AMD EPYC).", "r²SCAN+rVV10 relaxation, with the learned potential PET-MAD choosing the steps, 15 runs (126 to 184 atoms): 87 to 1,745 s each on 16 vCPUs (AMD EPYC, Intel Xeon).", "anneals by molecular dynamics, and relaxations with a learned potential, and not DFT, 8 runs (171 to 184 atoms): 78 to 204 s each on one shared H100.", "r²SCAN+rVV10 single point, with a search for lower electronic states, 12 runs (126 to 184 atoms): 1,545 to 5,090 s each on 16 vCPUs (AMD EPYC, Intel Xeon).", "r²SCAN+rVV10 search for a saddle in the DFT code, with the learned potential PET-MAD choosing the steps, 5 runs (171 to 184 atoms): 455 to 1,383 s each on 16 vCPUs (AMD EPYC, Intel Xeon).", "r²SCAN+rVV10 held relaxation, with the learned potential PET-MAD choosing the steps (184 atoms): 405 s on 16 vCPUs (AMD EPYC).", "rev-vdW-DF2 single point, with a search for lower electronic states, 12 runs (126 to 184 atoms): 858 to 3,716 s each on 16 vCPUs (AMD EPYC, Intel Xeon).", "optB88-vdW single point, with a search for lower electronic states, 12 runs (126 to 184 atoms): 903 to 5,180 s each on 16 vCPUs (AMD EPYC, Intel Xeon).", "rev-vdW-DF2 single point of a molecule in the DFT code, with a search for lower electronic states (45 atoms): 49 s on 16 vCPUs (Intel Xeon).", "optB88-vdW single point of a molecule in the DFT code, with a search for lower electronic states (45 atoms): 41 s on 16 vCPUs (Intel Xeon)."]}